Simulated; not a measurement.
{"formula": "Li2Mg3F8", "space_group": "Cmce", "property": "refractive index and optical absorption", "method": {"name": "r²SCAN by independent particles, moved to HSE06's gap, without excitons, local fields, phonons or spin–orbit coupling", "program": "dft", "known_error": "In our tests on 54 crystals with direct gaps over 1.2 eV, it missed the refractive index measured below the gap by 3% on average, while Abbe numbers were about a quarter too high, and absorption near the edge was often only half the measured."}, "notes": ["The onsets rest on HSE06's gap, which is too narrow in such halides, and leave out excitons, which lower a real edge and so take back part of that error. In our tests on five, that gap lay from 1.5 eV under the measured edge of absorption to 0.3 above it.", "The remaining notes are on the crystal's structure and ground state.", "The gap of a halide in r²SCAN is typically 25 to 35% too narrow, by our tests."], "structure": {"cell": {"a": 6.018, "b": 11.446, "c": 8.284}, "sites": [["Li", "8f", 0, 0.1186, 0.3892], ["Mg", "4a", 0, 0, 0], ["Mg", "8e", 0.25, 0.3551, 0.25], ["F", "8f", 0, 0.0179, 0.7587], ["F", "8f", 0, 0.2512, 0.7563], ["F", "16g", 0.2438, 0.1156, 0.9834]], "relaxed_in": "r²SCAN", "starting_structure": "a calculated one from the Alexandria database"}, "values": {"refractive_index_at_long_wavelengths": 1.35, "electronic_permittivity": 1.83, "refractive_index_at_589_nm": 1.36, "refractive_index_at_589_nm_by_polarisation": {"along a": 1.36, "along b": 1.35, "along c": 1.35}, "birefringence_at_long_wavelengths": 0.007, "birefringence_at_589_nm": 0.007, "abbe_number": 120, "onset_of_direct_absorption_at_1_per_μm_eV": 9.46, "onset_above_band_gap_eV": 0.12, "onset_of_direct_absorption_at_10_per_μm_eV": 10.14, "direct_absorption_at_589_nm_per_μm": 0, "efficiency_of_an_ideal_solar_cell_0.5_μm_thick_by_direct_absorption_percent": 0.0}, "ground_state": {"method": "r²SCAN", "program": "dft", "energy_above_hull_meV_per_atom": 52, "magnetic_order": "none"}, "notes_on_the_results": {"notes": ["Every transition is moved up by 1.40 eV, which makes the least direct gap 9.42 eV, as in HSE06. The band gap in HSE06 is 9.34 eV, and without phonons nothing is absorbed between the two.", "The transition across r²SCAN's least direct gap, at Γ, is allowed: its Kane energy 2|p|²/m is 1.95 eV, as a mean over polarisations (0.00 along a, 5.9 along b and 0.00 along c).", "Some polarisation reaches 1 per μm at 9.42 eV, and at 9.84 eV all of them do, a spread of 0.42 eV. By axis, it is first reached at 9.84 eV along a, 9.42 eV along b and 9.81 eV along c.", "Up to 16 eV, the mean ε₂, smoothed by 0.1 eV, has a peak of 1.3 at 15.4 eV."]}, "run_times": {"this_property": ["HSE06 single point with band energies (26 atoms, 3×3×3 k-mesh, bands at 5 k-points): 28 s on 16 vCPUs (Intel Xeon).", "r²SCAN single point with independent-particle optics (26 atoms, 72 k-points, 36-point k-mesh for the optics, 172 bands, k·p interpolation between the k-points): 2.6 min on 4 vCPUs (Intel Xeon).", "r²SCAN single point with independent-particle optics (26 atoms, 72 k-points, 1 k-point for the optics, 56 empty bands): 41 s on 4 vCPUs (Intel Xeon).", "Together these used 21 vCPU-minutes."]}}